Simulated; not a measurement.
{"formula": "RhIrO4", "space_group": "Cmmm", "property": "magnetic ground state among collinear orders", "method": {"name": "r²SCAN", "program": "dft", "known_error": "On oxides and halides that come out as metals without a U in our tests, it told rightly whether a magnet has a net moment or is an antiferromagnet in 25 of 44, and gave moments to 32 of 38 that have no magnetic order. Its competing phases and elements may have used one too. Put on one zero, their energies agreed within 0.13 meV per atom in nine of ten, but about one magnetic run in fifty ended in another state."}, "notes": ["The moments are spins alone, and a site's is that within a sphere whose radius is about 0.4 of its atom's shortest bond.", "A label such as O1 counts that element's sites, in the structure's order.", "The values with spin–orbit coupling rest on a further run, with no atom moved and the spins started along c. All the others leave it out.", "Without a U, r²SCAN can turn an insulating oxide or halide with moments into a metal.", "r²SCAN can give a metal moments that are too large, or that the real one lacks, and can choose the wrong order."], "caution": "Some of these results are doubtful; see the notes after them.", "values": {"magnetic_order": "antiferromagnetic", "kind_of_order_is_decided_in_this_method": true, "net_moment_μB_per_formula_unit": 0.0, "site_moments_μB": {"Ir": [0.18, -0.18], "O1": [0.08, -0.08]}, "with_spin_orbit": {"sizes_of_spin_moments_μB": {"Ir": 0.13}}, "without_it_on_the_same_k_points": {"sizes_of_spin_moments_μB": {"Ir": 0.19}}, "list_of_orders": [{"order": "the ground state's order (spins opposed in all of the Ir–Ir pairs at 3.13 Å and none at 4.49 Å)", "energy_meV_per_magnetic_atom": -8.7}, {"order": "spins opposed in none of the Ir–Ir pairs at 3.13 Å and half at 4.49 Å", "energy_meV_per_magnetic_atom": -8.3}, {"order": "parallel spins (0.1 μB on Ir)", "energy_meV_per_magnetic_atom": -4.1}, {"order": "no moments", "energy_meV_per_magnetic_atom": 0}]}, "structure": {"cell": {"a": 6.321, "b": 6.378, "c": 3.128}, "sites": [["Rh", "2a", 0, 0, 0], ["Ir", "2c", 0.5, 0, 0.5], ["O", "4h", 0.1957, 0, 0.5], ["O", "4i", 0, 0.31, 0]], "relaxed_in": "r²SCAN", "starting_structure": "a calculated one from the Open Quantum Materials Database"}, "ground_state": {"method": "r²SCAN", "program": "dft", "energy_above_hull_meV_per_atom": 0}, "notes_on_the_results": {"notes": ["By their coarse meshes of k-points, the list's energies can be several meV off.", "Spins are opposed in all of the Ir–Ir pairs at 3.13 Å and in none at 4.49 Å. The spins form alternating (001) layers, 3.1 Å apart.", "This is the lowest state found from eight collinear starts. The list's distances and energies, per Ir, are from rougher runs with fewer k-points, on the structure relaxed from parallel spins. With the two compared states relaxed and with the full k-points, this state lies 5.7 meV per Ir below parallel spins."]}}